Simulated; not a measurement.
{"formula": "LiB6C", "space_group": "Amm2", "property": "band gap", "method": {"name": "HSE06, without phonons or spin–orbit coupling, but for the values that name the coupling", "program": "dft", "known_error": "In our tests on 150 semiconductors to which it gave 1 to 4 eV, HSE06 missed the measured gap by 0.3 eV on average, and was up to about 1 eV too narrow in ionic ones."}, "notes": ["Coordinates of k are in the reciprocal axes of the conventional cell."], "values": {"band_gap_eV": 2.07, "gap_type": "indirect", "valence_top_at": "zone-boundary point k = (0, 1, 0)", "conduction_bottom_at": "Γ", "least_direct_gap_eV": 2.35, "least_direct_gap_at": "Γ", "band_gap_with_spin_orbit_eV": 2.07}, "structure": {"cell": {"a": 4.693, "b": 8.987, "c": 5.635}, "sites": [["Li", "4d", 0, 0.206, 0], ["B", "4c", 0.3171, 0, 0.0634], ["B", "4c", 0.3166, 0, 0.578], ["B", "4e", 0.5, 0.1694, 0.158], ["B", "4e", 0.5, 0.169, 0.4829], ["B", "8f", 0.1937, 0.0978, 0.3214], ["C", "4c", 0.146, 0, 0.8194]], "relaxed_in": "r²SCAN", "starting_structure": "a calculated one from the Materials Project"}, "ground_state": {"method": "r²SCAN", "program": "dft", "energy_above_hull_meV_per_atom": 0, "band_gap_eV": 1.51, "magnetic_order": "none"}, "notes_on_the_results": {"notes": ["Spin–orbit coupling doesn't change the gap in r²SCAN on this structure, and so is taken not to change HSE06's."]}, "run_times": {"this_property": ["HSE06 single point with band energies (16 atoms, 105 k-points, bands at 5 k-points): 16 s on 16 vCPUs (AMD EPYC).", "r²SCAN+SOC single point with band energies (16 atoms, 72 k-points, with a search for the band edges over many further k-points): 12 s on 16 vCPUs (AMD EPYC).", "Together these used 7.5 vCPU-minutes.", "Of these, the runs added for a study of the band edges with spin–orbit coupling (methods run: r²SCAN+SOC) used 3.2 vCPU-minutes.", "A calculation may also rest on runs that weren't added for it."]}}